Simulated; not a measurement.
{"material": "amorphous SiO₂/largely crystalline HfO₂ with an oxide layer of 75% Te and 25% La", "family": "dipole layers between amorphous silica and largely crystalline hafnia", "design": {"dopant": "Te", "codopant": "La", "share": 25}, "added_cations_1e14_per_cm2": {"La": 1.81, "Te": 5.44}, "method": "Learned potentials made this structure. NEP89 quenched the two films, and PET-MAD relaxed them, and then, with every mass set to 25 u, melted the middle of the stack at 5000 K, held it at 3200 K for 4.5 ps, cooled it to 1400 K in 9 ps and then to 100 K, and relaxed it. r²SCAN at 500 eV (PAW, Γ point, dipole correction) then relaxed it for up to 12 steps, towards 0.12 eV/Å. Atoms tagged 0 stayed where the potentials put them, and those tagged 2 moved as one body. The undoped stacks' and crystalline oxides' values were calculated beforehand in the DFT code, with the same PAW files. A threshold shift is the vacuum step of a blank, which is the same stack with a layer of HfO₂, less this stack's.", "check_against_measurements": "This method missed its check: for six elements, differences between mean shifts were 0.32 V off, where 0.25 was allowed and predicting no change gives 0.44. That supports a large change's direction, and not its size. The other quantities are unchecked. No measured shift was compared for Te.", "limits": "There is no silicon channel, gate metal or fixed charge, and the layer was put at the interface by hand. The potentials have no explicit long-range electrostatics. PET-MAD's energies favour large dipoles more than r²SCAN's do, so it probably exaggerates differences between layers. The slab's free faces can set its gap. The melt's height is fixed by an assumed volume for each oxide, which the added thickness mostly repeats.", "note": "This is one small glass. Its step scatters from glass to glass by 0.6 to 1.2 V, depending on the layer, so only the mean of many is a prediction. A state's shares are as the DFT code divides it among the atoms, and another division would give other shares.", "zero_of_the_shifts": "The blank only adds HfO₂ to HfO₂, which should shift nothing, yet its vacuum step lies 0.26 ± 0.05 V from that of the stack with no layer, for an unknown cause. So the zero of these shifts is unsure by about that much, and those from the blank were mostly more negative than the measured ones.", "threshold_shift_of_all_cells_V": {"mean": -0.716, "standard_error": 0.081, "cells": 128, "mean_from_the_stack_with_no_layer": -0.451}, "r2SCAN": {"vacuum_step_hafnia_less_silica_eV": -0.585, "slab_gap_eV": 2.915, "highest_filled_state_shares": {"O": 0.95, "Si": 0.0, "Hf": 0.04, "Te": 0.01, "La": 0.0}, "lowest_empty_state_shares": {"O": 0.46, "Si": 0.02, "Hf": 0.01, "Te": 0.5, "La": 0.01}, "threshold_shift_V": -0.915, "largest_force_left_eV_per_angstrom": 0.112, "dopants": {"La": {"effective_coordination_number": 5.81, "oxygen_bond_angstrom": 2.433, "share_of_its_oxygens_on_Si": 0.23, "share_of_its_oxygens_on_Hf": 0.62}, "Te": {"effective_coordination_number": 3.38, "oxygen_bond_angstrom": 1.929, "share_of_its_oxygens_on_Si": 0.39, "share_of_its_oxygens_on_Hf": 0.28}}, "Si_O_Si_bridges": 43, "oxygens_on_one_Si": 10, "O_O_bonds": 0}, "structure_from_the_learned_potentials": {"cell_angstrom": [10.5, 10.5, 30.0], "elements": "O Si O O O O Si O O O Si O O O Si O O Si O Si O Si O O O Si O Si Si O Si Si O O O O Si O O O O O Si O O O O O Si Si Si Si O O O O O O O O Si O O Si Si Si O O Si O Si O O Hf O Hf Hf Hf Hf O Hf O Hf Hf O O Hf O Hf O Hf O Hf O O Hf O O O Hf O Hf O O O O O O O O O O Hf O O O O O O O O O O O Hf Hf Hf O Hf O O Hf O O O O Hf O Hf O Hf O O O Te O O O O La Te La Te O O Te O Te O Te O O O O O O O", "tags": "01010000100110100100010101110100001000111101111011010101101111101001001111221122122112121211222211111221222112212122211112221221111212111222212111111111111111111111111", "positions_angstrom": [[2.121, 7.28, 5.342], [6.521, 8.473, 10.084], [10.264, 1.556, 8.077], [4.046, 6.318, 17.047], [2.691, 8.242, 7.831], [8.355, 8.876, 6.896], [4.831, 10.38, 6.225], [0.05, 10.174, 6.116], [6.018, 3.406, 13.253], [6.27, 8.581, 8.464], [0.687, 0.964, 6.853], [1.038, 9.427, 13.946], [1.406, 2.163, 9.893], [10.127, 7.461, 5.713], [1.163, 9.104, 12.33], [0.096, 8.623, 8.129], [5.405, 4.219, 6.491], [4.982, 5.874, 10.223], [1.073, 3.748, 7.681], [0.381, 2.865, 8.836], [3.674, 9.359, 5.647], [1.515, 1.592, 11.41], [3.021, 3.514, 5.818], [8.007, 8.405, 10.754], [0.8, 4.905, 5.358], [6.779, 2.465, 17.191], [7.012, 10.435, 14.279], [10.247, 2.942, 13.356], [0.868, 6.426, 5.925], [7.348, 6.894, 15.919], [1.425, 3.586, 6.106], [3.498, 0.993, 8.448], [4.831, 1.484, 5.751], [4.603, 10.494, 7.818], [4.479, 0.112, 12.639], [6.742, 6.724, 6.734], [9.913, 8.779, 6.666], [4.023, 2.496, 8.05], [3.668, 0.751, 10.067], [1.684, 5.207, 11.746], [5.842, 9.817, 10.625], [7.481, 3.889, 10.93], [6.857, 8.356, 6.978], [3.505, 6.45, 10.328], [1.632, 10.453, 11.562], [9.85, 3.753, 9.77], [5.034, 4.523, 11.087], [1.055, 6.288, 7.544], [2.149, 6.631, 11.128], [9.006, 4.427, 10.999], [1.317, 7.613, 8.434], [8.966, 7.496, 11.703], [0.813, 2.128, 5.703], [10.241, 8.49, 11.861], [2.126, 0.716, 7.596], [5.557, 7.74, 18.512], [2.616, 2.617, 12.078], [6.137, 9.443, 5.982], [5.766, 1.916, 11.115], [1.175, 7.2, 9.972], [4.927, 0.532, 11.12], [9.981, 8.524, 15.985], [6.034, 2.203, 18.632], [5.452, 5.758, 7.105], [6.082, 3.416, 11.613], [3.242, 7.932, 6.313], [4.287, 6.706, 6.498], [5.922, 7.091, 10.699], [4.372, 2.923, 6.507], [5.309, 5.519, 8.711], [2.307, 4.076, 12.792], [9.128, 6.055, 10.947], [4.282, 4.663, 21.016], [4.286, 8.283, 16.817], [2.539, 3.508, 22.637], [4.29, 4.922, 23.123], [4.176, 6.055, 19.066], [9.495, 3.412, 20.537], [4.289, 10.169, 23.137], [6.044, 6.034, 22.843], [5.986, 8.565, 20.489], [9.538, 3.504, 22.641], [0.789, 4.919, 23.123], [2.532, 8.579, 20.575], [2.519, 4.757, 19.103], [2.539, 0.782, 22.841], [9.501, 8.508, 20.511], [4.288, 8.795, 24.608], [0.726, 0.648, 19.283], [7.786, 3.546, 24.596], [4.301, 0.576, 19.157], [9.517, 2.236, 14.581], [9.54, 2.253, 24.225], [2.539, 8.756, 22.653], [4.286, 3.55, 24.594], [0.79, 10.167, 23.137], [9.936, 4.609, 18.62], [3.567, 2.699, 14.9], [4.259, 9.928, 20.953], [0.875, 6.09, 19.431], [7.886, 9.931, 21.035], [7.791, 4.92, 23.126], [0.789, 6.354, 24.654], [7.677, 7.492, 20.354], [4.29, 1.111, 24.653], [6.037, 3.509, 22.639], [6.037, 8.757, 22.653], [0.913, 2.174, 20.588], [6.147, 10.177, 19.248], [0.79, 1.109, 24.655], [0.792, 3.548, 24.594], [9.503, 10.004, 19.042], [2.54, 7.5, 24.232], [7.886, 4.652, 20.888], [7.795, 6.353, 24.657], [9.539, 0.776, 22.846], [6.042, 0.782, 22.843], [0.671, 4.7, 20.976], [0.798, 7.4, 20.946], [5.868, 4.919, 19.025], [4.313, 2.188, 20.496], [9.541, 6.032, 22.839], [9.538, 8.753, 22.652], [4.29, 6.355, 24.652], [6.03, 3.51, 20.461], [7.788, 10.167, 23.139], [6.04, 2.257, 24.224], [7.71, 3.822, 17.331], [2.631, 3.338, 20.507], [9.542, 2.116, 18.893], [9.591, 5.288, 15.823], [2.54, 2.258, 24.222], [7.734, 2.181, 20.696], [2.538, 6.034, 22.838], [9.804, 7.223, 18.886], [2.671, 1.978, 18.507], [7.857, 0.712, 19.365], [7.79, 1.108, 24.658], [9.541, 7.5, 24.232], [0.79, 8.795, 24.608], [6.041, 7.503, 24.234], [4.286, 7.387, 20.694], [7.785, 8.794, 24.61], [2.412, 7.328, 18.946], [1.033, 7.894, 15.227], [0.708, 9.922, 20.982], [2.217, 7.854, 12.214], [0.587, 0.857, 17.101], [5.927, 2.581, 15.856], [7.706, 6.254, 18.331], [2.202, 1.848, 16.617], [9.033, 0.126, 15.468], [4.855, 4.01, 14.742], [0.121, 1.834, 12.219], [4.366, 10.284, 17.289], [9.766, 3.443, 17.074], [2.306, 8.65, 16.334], [8.104, 5.787, 14.671], [7.751, 1.127, 17.157], [5.173, 0.072, 14.504], [4.931, 8.724, 14.951], [3.572, 4.84, 13.428], [2.462, 10.062, 19.174], [8.608, 7.172, 13.314], [1.09, 3.738, 13.819], [9.394, 4.067, 12.543], [1.339, 3.538, 16.745]]}, "structure_after_r2SCAN": {"cell_angstrom": [10.5, 10.5, 30.0], "elements": "O Si O O O O Si O O O Si O O O Si O O Si O Si O Si O O O Si O Si Si O Si Si O O O O Si O O O O O Si O O O O O Si Si Si Si O O O O O O O O Si O O Si Si Si O O Si O Si O O Hf O Hf Hf Hf Hf O Hf O Hf Hf O O Hf O Hf O Hf O Hf O O Hf O O O Hf O Hf O O O O O O O O O O Hf O O O O O O O O O O O Hf Hf Hf O Hf O O Hf O O O O Hf O Hf O Hf O O O Te O O O O La Te La Te O O Te O Te O Te O O O O O O O", "tags": "01010000100110100100010101110100001000111101111011010101101111101001001111221122122112121211222211111221222112212122211112221221111212111222212111111111111111111111111", "positions_angstrom": [[2.121, 7.28, 5.342], [6.545, 8.515, 10.07], [10.264, 1.556, 8.077], [3.93, 6.882, 16.877], [2.691, 8.242, 7.831], [8.355, 8.876, 6.896], [4.831, 10.38, 6.225], [0.05, 10.174, 6.116], [5.93, 3.458, 13.163], [6.27, 8.581, 8.464], [0.687, 0.964, 6.853], [0.94, 9.576, 13.83], [1.443, 2.22, 9.875], [10.127, 7.461, 5.713], [1.166, 9.205, 12.255], [0.096, 8.623, 8.129], [5.405, 4.219, 6.491], [5.026, 5.944, 10.215], [1.073, 3.748, 7.681], [0.381, 2.865, 8.836], [3.674, 9.359, 5.647], [1.571, 1.678, 11.399], [3.021, 3.514, 5.818], [8.061, 8.533, 10.631], [0.8, 4.905, 5.358], [6.783, 3.057, 17.03], [7.13, 10.837, 14.211], [10.301, 3.108, 13.283], [0.868, 6.426, 5.925], [7.437, 7.318, 15.762], [1.425, 3.586, 6.106], [3.498, 0.993, 8.448], [4.831, 1.484, 5.751], [4.603, 10.494, 7.818], [4.551, 0.337, 12.604], [6.742, 6.724, 6.734], [9.913, 8.779, 6.666], [4.023, 2.496, 8.05], [3.695, 0.794, 10.055], [1.743, 5.27, 11.616], [5.823, 9.826, 10.626], [7.479, 4.032, 10.902], [6.857, 8.356, 6.978], [3.616, 6.661, 10.37], [1.682, 10.547, 11.511], [9.838, 3.776, 9.728], [5.003, 4.562, 11.019], [1.055, 6.288, 7.544], [2.219, 6.731, 11.12], [9.019, 4.534, 10.926], [1.317, 7.613, 8.434], [9.024, 7.616, 11.555], [0.813, 2.128, 5.703], [10.295, 8.606, 11.665], [2.126, 0.716, 7.596], [5.486, 8.309, 18.35], [2.693, 2.699, 12.045], [6.137, 9.443, 5.982], [5.859, 1.984, 10.977], [1.226, 7.235, 9.963], [4.985, 0.617, 11.068], [10.068, 8.856, 16.016], [6.008, 2.835, 18.456], [5.452, 5.758, 7.105], [6.084, 3.484, 11.532], [3.242, 7.932, 6.313], [4.287, 6.706, 6.498], [6.066, 7.082, 10.69], [4.372, 2.923, 6.507], [5.309, 5.519, 8.711], [2.379, 4.19, 12.69], [9.155, 6.16, 10.818], [4.168, 5.332, 20.832], [4.292, 8.824, 16.658], [2.406, 4.184, 22.446], [4.157, 5.598, 22.932], [4.045, 6.663, 18.899], [9.364, 4.057, 20.356], [4.156, 10.845, 22.945], [5.911, 6.71, 22.652], [5.842, 9.214, 20.314], [9.405, 4.18, 22.45], [0.656, 5.595, 22.932], [2.408, 9.257, 20.373], [2.387, 5.396, 18.925], [2.406, 1.458, 22.649], [9.357, 9.122, 20.343], [4.155, 9.471, 24.417], [0.525, 1.248, 19.099], [7.652, 4.222, 24.405], [4.184, 1.216, 18.887], [9.58, 2.487, 14.545], [9.407, 2.929, 24.034], [2.406, 9.432, 22.462], [4.153, 4.226, 24.403], [0.657, 10.843, 22.945], [9.887, 5.189, 18.387], [3.561, 3.322, 15.105], [4.126, 10.591, 20.753], [0.761, 6.737, 19.272], [7.764, 10.58, 20.866], [7.658, 5.596, 22.935], [0.656, 7.03, 24.463], [7.533, 8.138, 20.229], [4.157, 1.787, 24.462], [5.903, 4.185, 22.448], [5.904, 9.433, 22.462], [0.908, 2.82, 20.288], [6.018, 10.801, 19.06], [0.657, 1.785, 24.464], [0.659, 4.224, 24.403], [9.327, 10.562, 18.824], [2.407, 8.177, 24.041], [7.783, 5.322, 20.612], [7.662, 7.029, 24.466], [9.406, 1.452, 22.654], [5.908, 1.458, 22.652], [0.539, 5.342, 20.799], [0.691, 8.052, 20.773], [5.711, 5.499, 18.827], [4.174, 2.846, 20.238], [9.408, 6.708, 22.648], [9.404, 9.429, 22.461], [4.156, 7.031, 24.461], [5.893, 4.121, 20.278], [7.655, 10.843, 22.947], [5.907, 2.933, 24.033], [7.629, 4.46, 17.05], [2.527, 4.014, 20.355], [9.38, 2.664, 18.868], [9.671, 5.649, 15.535], [2.407, 2.934, 24.031], [7.56, 2.835, 20.601], [2.405, 6.71, 22.647], [9.65, 7.8, 18.766], [2.878, 2.642, 17.966], [7.718, 1.359, 19.255], [7.657, 1.784, 24.467], [9.408, 8.176, 24.041], [0.657, 9.471, 24.417], [5.908, 8.179, 24.043], [4.142, 8.043, 20.503], [7.652, 9.47, 24.419], [2.285, 7.984, 18.75], [1.088, 8.219, 15.235], [0.555, 10.56, 20.792], [2.214, 7.941, 12.219], [0.493, 1.467, 17.021], [5.961, 3.03, 15.664], [7.581, 6.792, 18.253], [2.109, 2.384, 16.271], [9.071, 0.475, 15.613], [4.966, 4.41, 14.612], [0.183, 1.954, 12.199], [4.337, 10.816, 17.066], [9.78, 4.038, 16.831], [2.349, 9.236, 16.097], [8.059, 6.117, 14.559], [7.714, 1.705, 17.05], [5.307, 0.495, 14.418], [5.06, 9.164, 14.836], [3.635, 5.02, 13.253], [2.334, 10.768, 18.976], [8.653, 7.355, 13.162], [1.166, 3.883, 13.723], [9.446, 4.213, 12.458], [1.239, 4.096, 16.514]]}, "run_times": ["melt and quench of 2 cells with the learned potential PET-MAD, 64 runs (167 atoms): 2,096 to 5,328 s each on 4 vCPUs (AMD EPYC, Intel Xeon).", "r²SCAN relaxation, 128 runs (167 atoms): 142 to 1,165 s each on 16 vCPUs (AMD EPYC, Intel Xeon).", "HSE06 single point, 4 runs (167 atoms): 651 to 1,505 s each on 16 vCPUs (AMD EPYC, Intel Xeon)."]}